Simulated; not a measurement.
{"formula": "SrCa2P", "space_group": "R-3m", "property": "plasma frequency and Fermi velocity", "method": {"name": "r²SCAN+rVV10", "program": "The DFT code and BoltzTraP2 26.3.1", "known_error": "In our tests on 28 metals, its plasma frequencies missed the measured ones by 13% in the median and were mostly too high, most of all in the magnets Fe and FeSn, at 1.7 and 2.6 times the measured."}, "notes": ["BoltzTraP2 interpolated the bands from 3000 irreducible k-points. The sums over the Fermi surface are at 300 K, without spin–orbit coupling. The plasma frequency is Drude's, unscreened. All electrons are taken to have one mean free path λ, which isn't calculated. Correlations that make electrons heavier are left out.", "These are the figures of the magnetic order that is given, and can change much with that order."], "caution": "The crystal's structure or ground state is in some doubt; see the notes after the results.", "structure": {"cell": {"a": 4.235, "c": 30.558}, "sites": [["Sr", "3a", 0, 0, 0], ["Ca", "6c", 0, 0, 0.2135], ["P", "3b", 0, 0, 0.5]], "relaxed_in": "r²SCAN+rVV10", "starting_structure": "a calculated one from the Alexandria database"}, "values": {"plasma_frequency_eV": 1.8, "rms_fermi_velocity_1e5_m_per_s": 3.9, "resistivity_times_mean_free_path_1e-16_ohm_m2": 62.2, "lowest_plasma_frequency_eV": 1.62, "highest_plasma_frequency_eV": 1.88, "resistivity_times_mean_free_path_along_best_axis_1e-16_ohm_m2": 56.3, "resistivity_times_mean_free_path_along_worst_axis_1e-16_ohm_m2": 78.5, "spin_polarisation_of_current_percent": -13}, "ground_state": {"method": "r²SCAN+rVV10", "program": "dft", "energy_above_hull_meV_per_atom": 114, "magnetic_order": "ferromagnetic", "kind_of_order_is_decided_in_this_method": false}, "notes_on_the_results": {"notes": ["The plasma frequency is 1.88 eV in the ab plane and 1.62 along c, with a root mean square of 1.80.", "The resistivity times λ is 56.3 × 10⁻¹⁶ Ω m² in the ab plane and 78.5 along c, with a harmonic mean of 62.2.", "The mean plasma frequency is 1.18 eV for the majority spin and 1.35 eV for the minority spin, which add in squares. In these sums the two spins have 0.16 and 0.17 states per eV and atom, with root-mean-square velocities of 3.68 and 4.09 × 10⁵ m/s. With one relaxation time, the current's spin polarisation is 13%, in favour of the minority spin.", "The remaining notes are on the crystal's structure and ground state.", "The magnetic order is undecided, since no order with opposed spins was tried. DFT often gives a metal weak moments that the real one lacks, so this one's may not be real."]}, "run_times": {"this_property": ["r²SCAN+rVV10 single point with band energies, 10 runs (4 atoms, 1,728 k-points, spin-polarised): from 22 s (bands at 66 k-points) to 36 s (bands at 1,500 k-points) on 16 vCPUs (AMD EPYC), summing to 4.6 min.", "BoltzTraP2, band interpolation and Boltzmann transport, 5 runs (4 atoms, 7 bands): from 4 s (438 irreducible k-points) to 60 s (3,000 irreducible k-points) on 4 vCPUs (Intel Xeon), summing to 83 s.", "Together these used 80 vCPU-minutes."]}}